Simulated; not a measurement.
{"formula": "KAgAmTe3", "space_group": "Cmcm", "property": "relaxed structure and formation energy", "method": {"name": "r²SCAN+rVV10", "program": "dft", "known_error": "On compounds of Pa to Cm in our tests, with or without rVV10, it missed over 50 measured formation enthalpies by 0.07 to 0.08 eV per atom and 147 volumes by 2.2% on average."}, "notes": ["DFT took every step of the relaxation. No distortion of lower symmetry was looked for, except any that an order of spins or orbitals brings, so the crystal may be unstable against one.", "The values with spin–orbit coupling rest on a further run, with no atom moved and the spins started along c. All the others leave it out. With Pa to Cm we haven't tested the coupling's effect on the formation energy against measurement, and it can differ much between functionals and between programs.", "The hull is built from a list of measured and predicted phases of these elements, in the same method. Most of those were relaxed by a learned potential and then loosely by DFT, which in a few left the potential's cell as it was.", "In our tests the cohesive energies of 22 transition metals missed by 0.4 eV per atom on average, and a compound carries its elements' errors in proportion.", "In our tests the cohesive energies of Th to Cm missed by up to 1 eV per atom.", "The density takes Am's mass number as 243.", "The states at the Fermi level are averaged over about 0.1 eV.", "A label such as Te1 counts that element's sites, in the structure's order.", "Our list of phases has no other structure of this formula, so none was compared.", "Nearly all the compounds of Am from which the hull is built are copies of like elements' compounds, so a missing competing phase is likelier than usual.", "A partly filled 5f shell has several states in r²SCAN, and a calculation can end in one that is up to 0.1 eV per atom above the lowest, with another gap and another ranking of the magnetic orders. In our tests, r²SCAN's volumes for metals with moments on americium ran from 4 to 15% too large. In our tests against measurement, r²SCAN bound trivalent americium too weakly, by about 0.8 eV for each Am atom, and tetravalent by 0.4. So it can make americium divalent where it really isn't.", "The moments on americium are the spins alone, without the orbital moment. In trivalent americium, the usual kind, the orbital moment cancels the spin, so americium may really have no moment.", "Americium has no stable isotope, so this crystal is radioactive.", "DFT can miss strong correlation in the 5f bands of americium, so the real states at the Fermi level may be quite different.", "r²SCAN+rVV10 can give a metal moments that are too large, or that the real one lacks, and can choose the wrong order."], "structure": {"cell": {"a": 4.471, "b": 15.235, "c": 11.472}, "sites": [["K", "4c", 0, 0.2462, 0.25], ["Ag", "4c", 0, 0.5366, 0.25], ["Am", "4a", 0, 0, 0], ["Te", "4c", 0, 0.9244, 0.25], ["Te", "8f", 0, 0.3634, 0.5499]], "relaxed_in": "r²SCAN+rVV10", "before_relaxation": {"source": "a guess, made by putting other elements into a structure that a learned potential had relaxed, and scaling its cell", "space_group": "Cmcm", "cell": {"a": 4.624, "b": 16.427, "c": 11.858}, "sites": [["K", "4c", 0, 0.2453, 0.25], ["Ag", "4c", 0, 0.5359, 0.25], ["Am", "4a", 0, 0, 0], ["Te", "4c", 0, 0.9277, 0.25], ["Te", "8f", 0, 0.3709, 0.5454]]}}, "values": {"formation_energy_eV_per_atom": -0.944, "energy_above_hull_meV_per_atom": 54, "cohesive_energy_eV_per_atom": 3.31, "band_gap_eV": 0.0, "states_at_fermi_level_per_eV_per_atom": 0.51, "unenhanced_sommerfeld_coefficient_mJ_per_K2_per_mol_of_atoms": 1.2, "density_g_per_cm3": 6.57, "volume_Å3_per_atom": 32.56, "magnetic_order": "antiferromagnetic", "kind_of_order_is_decided_in_this_method": true, "net_moment_μB_per_formula_unit": 0.0, "formation_energy_with_spin_orbit_eV_per_atom": -0.969, "band_gap_with_spin_orbit_eV": 0.0, "states_at_fermi_level_with_spin_orbit_per_eV_per_atom": 0.57, "dimensions_of_bonding": 3, "is_polar": false, "nearest_neighbours_Å": {"Ag–Te": 2.76, "Am–Te": 3.09, "K–Te": 3.52}, "neighbours": {"K": "8 Te (2 at 3.52, 4 at 3.61 and 2 at 3.88 Å)", "Ag": "4 Te (2 at 2.76 and 2 at 2.81 Å) [AgTe₄ tetrahedron, angles 105 to 113°]", "Am": "6 Te (2 at 3.09 and 4 at 3.11 Å) [AmTe₆ octahedron, angles 85 to 95°]", "Te1": "2 Ag at 2.81 Å, 2 Am at 3.09 Å and 2 K at 3.52 Å", "Te2": "1 Ag at 2.76 Å, 2 Am at 3.11 Å and 3 K (2 at 3.61 and 1 at 3.88 Å)"}, "shortest_distances_of_other_pairs_Å": {"Ag–Am": 3.68, "K–Ag": 3.9}, "lowest_mixture_of_other_formulas": [{"formula": "AmTe2", "space_group": "P4/nmm", "share_of_atoms": 0.5, "formation_energy_eV_per_atom": -1.253, "structure_is_by_analogy": true}, {"formula": "KAgTe", "space_group": "P6_3/mmc", "share_of_atoms": 0.5, "formation_energy_eV_per_atom": -0.743, "structure_is_by_analogy": true}], "energy_above_that_mixture_meV_per_atom": 54}, "notes_on_the_results": {"notes": ["Through its 4 Te, Ag shares edges with 4 Am, and corners with 2 Ag (Ag–Te–Ag 105°). Through its 6 Te, Am shares edges with 4 Ag and 2 Am, and corners with 2 Am (Am–Te–Am 136°). That count leaves out K.", "The formation energy is relative to bcc K, fcc Ag, double hcp Am (antiferromagnetic in r²SCAN+rVV10, unlike the real metal) and trigonal Te."]}, "run_times": {"relaxation_and_ground_state": ["r²SCAN+rVV10 single point (12 atoms, 24 k-points, spin-polarised): 88 s on 4 vCPUs (Intel Xeon).", "r²SCAN+rVV10 single point, 16 runs (spin-polarised): from 33 s (12 atoms, 96 k-points, light settings) to 7.6 min (24 atoms, 144 k-points) on 16 vCPUs (Intel Xeon), summing to 25 min.", "r²SCAN+rVV10 relaxation, 2 runs (12 atoms, spin-polarised): 3.1 min (120 k-points, 6 steps) and 6.1 min (96 k-points, 12 steps) on 16 vCPUs (Intel Xeon).", "r²SCAN+rVV10 single point with band energies (24 atoms, 144 k-points, bands at 87 k-points, spin-polarised): 7.2 min on 16 vCPUs (Intel Xeon).", "r²SCAN+rVV10 single point with density of states (24 atoms, 32 k-points, 256-point k-mesh for the density of states, spin-polarised): 2.8 min on 16 vCPUs (Intel Xeon).", "r²SCAN+rVV10+SOC single point with density of states (24 atoms, 32 k-points, 256-point k-mesh for the density of states): 58 min on 16 vCPUs (Intel Xeon).", "Together these used 27 vCPU-hours."]}}